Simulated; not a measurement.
{"formula": "MnIr", "space_group": "P4/mmm", "property": "dilute substitutional solute", "of": {"solute": "Bi"}, "method": {"name": "r²SCAN supercell, relaxed in a fixed cell and corrected for its strain", "program": "dft", "known_error": "In pure non-magnetic metals, plain r²SCAN missed 22 measured heats of solution by 0.13 eV on average and up to 0.5, 32 changes of volume by 0.6 Å³ and up to 3.8, with transition metals' the worst, and 18 bindings with a vacancy by 0.07 eV and up to 0.2, and all three heats at saturation were 0.3 to 0.7 eV too high; no compound was checked; no magnet was checked in this functional."}, "notes": ["One atom of Bi took the place of one of Ir or Mn in an antiferromagnetic supercell of 64 atoms that repeats every 10.6 Å, and the atoms were relaxed in the fixed cell. Each of two unlike sites was calculated.", "No site between the atoms was calculated. Each relaxation kept its starting symmetry, so a lower form with less would have been missed. Zero-point motion and the entropy of vibrations are left out.", "The values leave out spin–orbit coupling.", "The remaining notes are on the crystal's structure and ground state.", "r²SCAN can give a metal moments that are too large, or that the real one lacks, and can choose the wrong order.", "r²SCAN's large moments on Mn made several metals' volumes over 5% too large in our tests."], "caution": "Some of these results are doubtful; see the notes after them.", "values": {"replaces": "Ir", "heat_of_solution_from_its_element_eV": 1.55, "chemical_potential_of_the_replaced_atom_for_that_heat_from_its_element_eV": -0.66, "heat_of_solution_at_saturation_eV": 1.55, "change_of_volume_Å3_per_solute_atom": 12.9}, "structure": {"cell": {"a": 2.739, "c": 3.613}, "sites": [["Mn", "1a", 0, 0, 0], ["Ir", "1d", 0.5, 0.5, 0.5]], "relaxed_in": "r²SCAN", "starting_structure": "a measured one from the Crystallography Open Database"}, "ground_state": {"method": "r²SCAN", "program": "dft", "energy_above_hull_meV_per_atom": 0, "magnetic_order": "antiferromagnetic"}, "notes_on_the_results": {"notes": ["Its heat of solution on Ir is 1.55 eV, counted from rhombohedral Bi (space group R-3m). That is for the growth of the host that favours the solute most, with a chemical potential, counted from the element at 0 K, of −0.66 eV for Ir, in equilibrium with solid Mn₂Ir from Alexandria. It would be 2.05 eV on Mn, in the growth that favours each. None of the compounds of Bi that were calculated would form first in that growth, so the heat at saturation is the same. The higher that is, the less dissolves.", "Relaxing moves the nearest atoms: 8 Mn by 0.10 Å outwards on average; 4 Ir by 0.06 Å outwards on average. By the cell's stress and the host's bulk modulus, each atom of Bi would swell the crystal by 12.9 Å³, or 96% of a mean atom's volume. For the fixed cell's strain, 0.09 eV has been taken off its energy there. For so large a misfit, larger cells changed the heats by up to 0.2 eV in our tests. The Bi has next to no moment."]}, "run_times": {"this_property": ["Choice of a supercell: 3 s on 16 vCPUs (Intel Xeon).", "r²SCAN single point, 3 runs (4 atoms, 3,072 k-points, spin-polarised): 15 to 18 s each on 4 vCPUs (AMD EPYC), summing to 50 s.", "r²SCAN single point, 2 runs (64 atoms, 192 k-points, spin-polarised): 2.8 to 4.4 min each on 16 vCPUs (AMD EPYC).", "r²SCAN relaxation in a fixed cell, 4 runs (64 atoms, 16 k-points, spin-polarised): from 57 s (4 steps) to 74 s (5 steps) on 16 vCPUs (AMD EPYC), summing to 4.5 min.", "Together these used 3.2 vCPU-hours.", "Its runs, timed or not, include those on the perfect crystal, but not any shared ones behind its elements' energies and its competing phases."]}}